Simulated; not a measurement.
{"material": "NaTa₀.₂₅Nb₀.₇₅O₃/LaAl₀.₅Sc₀.₅O₃ on NaTa₀.₂₅Nb₀.₇₅O₃(001)", "family": "junctions of perovskite oxides", "design": {"substrate": "NaTa0.25Nb0.75O3", "face": "001", "first": "NaTa0.25Nb0.75O3", "second": "LaAl0.5Sc0.5O3"}, "junction": "NaTa₀.₂₅Nb₀.₇₅O₃/LaAl₀.₅Sc₀.₅O₃ on NaTa₀.₂₅Nb₀.₇₅O₃(001)", "structure": "perovskite", "substrate": "NaTa₀.₂₅Nb₀.₇₅O₃", "face": "(001)", "method": {"program": "dft", "version": "0.2.0 for most permittivities and relaxations of superlattices", "settings": "PAW at 520 eV. Each layer is relaxed in r²SCAN as a strained bulk crystal. Its band edges are those of a dielectric-dependent hybrid, which is PBE0 with its share of exact exchange set once to the inverse of the layer's electronic permittivity in r²SCAN. r²SCAN adds the shifts from a finer k-mesh and from spin–orbit coupling. The potentials at the atoms of an r²SCAN superlattice line up the two layers, whose middles are held while the interfaces relax, and the barriers are the mean of its two interfaces'."}, "check_against_measurements": {"summary": "The barrier for holes was compared with five measured junctions (Schafranek et al., 2011; Treske et al., 2015; Baniecki et al., 2017; Kim et al., 2019; Hoffmann et al., 2026), which are too few for a verdict. Two of the five are photoemission values that their authors think 0.3 and 0.4 eV too small, and two more junctions were left out since laboratories disagree. Its mean error was 0.58 eV in a value, more than the measured values' mean size of 0.34 eV, and 0.43 eV in a change between two junctions, which beats predicting no change (0.73 eV) only through one of the five. Two barriers calculated as 1.1 eV were measured as 0.16 and 0.30 eV, and one calculated as −0.54 eV as 0.15 eV. HSE06, which hadn't been chosen beforehand, did better on the same five, with 0.37 eV in a value and 0.16 eV in a change. The barrier for electrons did worse than predicting no change, with a mean error of 1.2 eV on six junctions, whose values were derived from valence offsets and gaps, or from tunnelling fits that their authors call underestimates (Kim et al., 2017 and 2019; Cho et al., 2021). Alloys and the gaps are unchecked.", "properties": {"barrier for holes": {"bar": "missed, with too few cases, an error in a change of 0.43 eV, against a bar of 0.35 and 0.73 for predicting no change, and an error in a value of 0.58 eV, against a bar of 0.17", "least_change_taken_as_resolved": "0.75 eV"}}, "failed": {"barrier for electrons": "an error in a change of 0.83 eV, against a bar of 0.13 and 0.27 for predicting no change"}}, "warnings": "An alloy is one small ordered cell, the interfaces are undoped, and the atoms don't vibrate. Whether a layer could be grown, or would relax its strain, separate or take another structure, is untested. Each bulk layer keeps a centre of inversion, so a ferroelectric is calculated unpolarised. The superlattice's free planes can polarise. In five junctions with a titanate, barring their moves in the plane changed the r²SCAN line-up by up to 0.05 eV. Relaxed in the DFT code's r²SCAN, eleven alloys' lattice constants lay from 0.1% below to 0.8% above the interpolated ones, so an alloy's strains can be out by that much. Two B cations in equal amounts are in rock-salt order, whose gap may be far from a random alloy's. The layers share an AO plane at one interface and a BO₂ plane at the other, and the barriers are the mean of the two. Those planes leave no charge even where the cations' valences differ, so any electron gas is left out.", "definitions": "The barrier for electrons is the second layer's conduction edge less the first's, and that for holes is the first's valence edge less the second's. Of the four methods, the last is the result, and the only one that the check against measurements speaks of. The substrate only sets the lattice in the plane. Strain is positive under tension, against a lattice that in an alloy is interpolated linearly between calculated ones.", "barriers_from_the_first_layer_into_the_second_eV": {"r²SCAN": {"electrons": 2.606, "holes": -0.28}, "HSE06": {"electrons": 2.816, "holes": -0.24}, "dielectric-dependent hybrid": {"electrons": 2.892, "holes": -0.049}, "that hybrid with spin–orbit coupling": {"electrons": 2.913, "holes": -0.066}}, "calculated_alignment": "between straddling and staggered, as one barrier is under 0.1 eV", "layers": [{"material": "NaTa₀.₂₅Nb₀.₇₅O₃", "is_an_ordered_model_of_an_alloy": true, "strains_along_the_cell_vectors_in_the_plane_percent": [0.0, 0.0], "principal_strains_in_the_plane_percent": [0.0, 0.0], "strain_along_the_growth_percent": 0.15, "mean_bonds_A": {"Ta–O": 1.982, "Nb–O": 1.984}, "mean_B_O_B_angles_degrees": {"in the plane": 156.4, "across the plane": 157.6}, "electronic_permittivity_r2scan": 5.35, "share_of_exact_exchange": 0.187, "orbitals_of_the_edges_r2scan": {"valence": {"O 2p": 0.996}, "conduction": {"O 2p": 0.016, "Ta 5d": 0.036, "Nb 4d": 0.947}}, "gap_eV": {"r²SCAN": 2.57, "HSE06": 3.491, "dielectric-dependent hybrid": 3.697, "that hybrid with spin–orbit coupling": 3.685}, "structure_before_relaxing_A": {"symbols": ["O", "O", "O", "O", "O", "O", "O", "O", "O", "O", "O", "O", "Ta", "Nb", "Nb", "Nb", "Na", "Na", "Na", "Na"], "cell": [[5.492, 0.0, 0.0], [0.0, 5.492, 0.0], [0.0, 0.0, 7.766]], "positions": [[1.2357, 1.5103, -0.194172], [3.9817, 1.2357, 0.194172], [1.5103, 4.2563, -0.194172], [4.2563, 3.9817, 0.194172], [0.27457, 0.0, 1.9415], [2.47143, 2.746, 1.9415], [1.2357, 1.5103, 4.077172], [3.9817, 1.2357, 3.688828], [1.5103, 4.2563, 4.077172], [4.2563, 3.9817, 3.688828], [-0.27457, 0.0, 5.8245], [3.02057, 2.746, 5.8245], [0.0, 0.0, 0.0], [2.746, 2.746, 0.0], [0.0, 0.0, 3.883], [2.746, 2.746, 3.883], [2.746, 0.0, 1.9415], [0.0, 2.746, 1.9415], [2.746, 0.0, 5.8245], [0.0, 2.746, 5.8245]]}, "structure_after_relaxing_A": {"symbols": ["O", "O", "O", "O", "O", "O", "O", "O", "O", "O", "O", "O", "Ta", "Nb", "Nb", "Nb", "Na", "Na", "Na", "Na"], "cell": [[5.492, 0.0, 0.0], [0.0, 5.492, 0.0], [-6.3e-05, 0.000449, 7.777301]], "positions": [[1.160922, 1.581713, 7.503079], [3.909074, 1.163399, 0.273659], [1.582863, 4.32905, 7.503642], [4.331015, 3.910736, 0.274221], [0.37732, 0.07767, 1.943273], [2.368537, 2.823442, 1.944356], [1.157918, 1.585793, 4.161665], [3.904032, 1.160327, 3.615971], [1.587905, 4.332122, 4.16133], [4.334019, 3.906656, 3.615636], [5.114616, -0.077221, 5.834028], [3.123399, 2.669007, 5.832945], [0.0, 0.0, 0.0], [2.746, 2.746, 0.0], [-3.2e-05, 0.000225, 3.88865], [2.745968, 2.746225, 3.88865], [2.764129, -0.136751, 1.947051], [-0.018768, 2.611097, 1.947301], [2.727808, 0.1372, 5.83025], [0.018704, 2.881352, 5.83]]}}, {"material": "LaAl₀.₅Sc₀.₅O₃", "is_an_ordered_model_of_an_alloy": true, "strains_along_the_cell_vectors_in_the_plane_percent": [-1.01, -1.01], "principal_strains_in_the_plane_percent": [-1.01, -1.01], "strain_along_the_growth_percent": 0.9, "mean_bonds_A": {"Al–O": 1.911, "Sc–O": 2.071}, "mean_B_O_B_angles_degrees": {"in the plane": 158.2, "across the plane": 157.5}, "electronic_permittivity_r2scan": 4.55, "share_of_exact_exchange": 0.22, "orbitals_of_the_edges_r2scan": {"valence": {"O 2p": 0.968, "La 5p": 0.013, "La 5d": 0.008, "La 4f": 0.007}, "conduction": {"O 2p": 0.036, "Sc 3d": 0.36, "La 5d": 0.125, "La 4f": 0.475}}, "gap_eV": {"r²SCAN": 4.896, "HSE06": 6.067, "dielectric-dependent hybrid": 6.54, "that hybrid with spin–orbit coupling": 6.532}, "structure_before_relaxing_A": {"symbols": ["O", "O", "O", "O", "O", "O", "O", "O", "O", "O", "O", "O", "Al", "Sc", "Sc", "Al", "La", "La", "La", "La"], "cell": [[5.492, 0.0, 0.0], [0.0, 5.492, 0.0], [0.0, 0.0, 7.893904]], "positions": [[1.2357, 1.5103, -0.197349], [3.9817, 1.2357, 0.197349], [1.5103, 4.2563, -0.197349], [4.2563, 3.9817, 0.197349], [0.274598, 0.0, 1.973476], [2.471402, 2.746, 1.973476], [1.2357, 1.5103, 4.144301], [3.9817, 1.2357, 3.749603], [1.5103, 4.2563, 4.144301], [4.2563, 3.9817, 3.749603], [-0.274598, 0.0, 5.920428], [3.020598, 2.746, 5.920428], [0.0, 0.0, 0.0], [2.746, 2.746, 0.0], [0.0, 0.0, 3.946952], [2.746, 2.746, 3.946952], [2.746, 0.0, 1.973476], [0.0, 2.746, 1.973476], [2.746, 0.0, 5.920428], [0.0, 2.746, 5.920428]]}, "structure_after_relaxing_A": {"symbols": ["O", "O", "O", "O", "O", "O", "O", "O", "O", "O", "O", "O", "Al", "Sc", "Sc", "Al", "La", "La", "La", "La"], "cell": [[5.492, 0.0, 0.0], [0.0, 5.492, 0.0], [0.050134, 0.0, 7.916985]], "positions": [[1.201585, 1.477984, 7.615923], [4.030973, 1.161886, 0.301559], [1.51116, 4.330114, 7.615426], [4.340549, 4.014016, 0.301062], [0.401134, 0.056596, 1.900609], [2.369933, 2.802596, 2.057884], [1.31004, 1.584114, 4.260051], [3.922518, 1.268016, 3.657431], [1.619616, 4.223984, 4.259554], [4.232093, 3.907886, 3.656934], [5.141, -0.056596, 6.016376], [3.172201, 2.689404, 5.859102], [0.0, -0.0, 0.0], [2.746, 2.746, 0.0], [0.025067, -0.0, 3.958493], [2.771067, 2.746, 3.958493], [2.795862, -0.120314, 1.986818], [-0.024795, 2.625686, 1.971675], [2.746272, 0.120314, 5.930167], [0.074928, 2.866314, 5.94531]]}}], "superlattice": {"thicknesses_A": {"LaAl₀.₅Sc₀.₅O₃": 21.8, "NaTa₀.₂₅Nb₀.₇₅O₃": 25.3}, "atoms_held": [1, 3, 6, 8, 11, 14, 17, 20, 23, 26, 29, 31, 34, 36, 39, 42, 45, 48, 51, 53, 56, 59, 63, 66, 70, 73, 76, 79, 82, 85, 89, 92, 95, 98, 102, 105, 108, 111, 115, 118], "structure_before_relaxing_A": {"symbols": ["O", "O", "O", "O", "O", "O", "O", "O", "O", "O", "O", "O", "O", "O", "O", "O", "O", "O", "O", "O", "O", "O", "O", "O", "O", "O", "O", "O", "O", "O", "O", "O", "O", "Al", "Al", "Al", "Sc", "Sc", "Sc", "Sc", "Sc", "Al", "Al", "Al", "La", "La", "La", "La", "La", "La", "La", "La", "La", "La", "La", "O", "O", "O", "O", "O", "O", "O", "O", "O", "O", "O", "O", "O", "O", "O", "O", "O", "O", "O", "O", "O", "O", "O", "O", "O", "O", "O", "O", "O", "O", "O", "O", "O", "O", "O", "O", "O", "O", "O", "Ta", "Ta", "Ta", "Nb", "Nb", "Nb", "Nb", "Nb", "Nb", "Nb", "Nb", "Nb", "Nb", "Na", "Na", "Na", "Na", "Na", "Na", "Na", "Na", "Na", "Na", "Na", "Na", "Na"], "cell": [[5.492, 0.0, 0.0], [0.0, 5.492, 0.0], [0.137664, 0.001459, 47.047937]], "positions": [[1.289115, 1.479443, 46.746875], [1.201585, 1.477984, 7.615923], [1.251719, 1.477984, 15.532908], [4.081107, 1.161886, 8.218544], [4.131241, 1.161886, 16.135529], [1.59869, 4.331573, 46.746378], [1.51116, 4.330114, 7.615426], [1.561294, 4.330114, 15.532411], [4.390683, 4.014016, 8.218047], [4.440817, 4.014016, 16.135032], [0.401134, 0.056596, 1.900609], [0.451268, 0.056596, 9.817594], [0.501402, 0.056596, 17.734579], [2.369933, 2.802596, 2.057884], [2.420067, 2.802596, 9.974869], [2.470201, 2.802596, 17.891854], [1.31004, 1.584114, 4.260051], [1.360174, 1.584114, 12.177036], [1.410308, 1.584114, 20.094021], [3.922518, 1.268016, 3.657431], [3.972652, 1.268016, 11.574416], [4.022786, 1.268016, 19.491401], [1.619616, 4.223984, 4.259554], [1.66975, 4.223984, 12.176539], [1.719884, 4.223984, 20.093524], [4.232093, 3.907886, 3.656934], [4.282227, 3.907886, 11.573919], [4.332361, 3.907886, 19.490904], [5.141, 5.435404, 6.016376], [5.191134, 5.435404, 13.933361], [3.172201, 2.689404, 5.859102], [3.222335, 2.689404, 13.776087], [3.272469, 2.689404, 21.693072], [0.0, 0.0, -0.0], [0.050134, 5.492, 7.916985], [0.100268, 5.492, 15.83397], [2.796134, 2.746, 7.916985], [2.846268, 2.746, 15.83397], [0.025067, 5.492, 3.958493], [0.075201, 5.492, 11.875478], [0.125335, 5.492, 19.792463], [2.771067, 2.746, 3.958493], [2.821201, 2.746, 11.875478], [2.871335, 2.746, 19.792463], [2.795862, 5.371686, 1.986818], [2.845996, 5.371686, 9.903803], [2.89613, 5.371686, 17.820788], [5.467205, 2.625686, 1.971675], [5.517339, 2.625686, 9.88866], [0.075473, 2.625686, 17.805645], [2.746272, 0.120314, 5.930167], [2.796406, 0.120314, 13.847152], [0.074928, 2.866314, 5.94531], [0.125062, 2.866314, 13.862295], [0.175196, 2.866314, 21.77928], [1.298838, 1.581376, 23.441812], [1.298775, 1.581825, 31.219113], [1.298712, 1.582274, 38.996414], [4.046927, 1.163511, 23.989693], [4.046864, 1.16396, 31.766994], [4.046801, 1.164409, 39.544295], [3.909074, 1.163399, 0.273659], [1.720779, 4.328713, 23.442375], [1.720716, 4.329162, 31.219676], [1.720653, 4.329611, 38.996977], [4.468868, 3.910848, 23.990255], [4.468805, 3.911297, 31.767556], [4.468742, 3.911746, 39.544857], [4.331015, 3.910736, 0.274221], [0.515173, 0.077782, 25.659307], [0.51511, 0.078231, 33.436608], [0.515047, 0.07868, 41.213909], [2.50639, 2.823554, 25.66039], [2.506327, 2.824003, 33.437691], [2.506264, 2.824452, 41.214992], [1.295771, 1.585905, 27.877699], [1.295708, 1.586354, 35.655], [1.295645, 1.586803, 43.432301], [4.041885, 1.160439, 27.332005], [4.041822, 1.160888, 35.109306], [4.041759, 1.161337, 42.886607], [1.725758, 4.332234, 27.877364], [1.725695, 4.332683, 35.654665], [1.725632, 4.333132, 43.431966], [4.471872, 3.906768, 27.33167], [4.471809, 3.907217, 35.108971], [4.471746, 3.907666, 42.886272], [5.252532, 5.414442, 21.772761], [5.252469, 5.414891, 29.550062], [5.252406, 5.41534, 37.327363], [5.252343, 5.415789, 45.104664], [3.261252, 2.669119, 29.548979], [3.261189, 2.669568, 37.32628], [3.261126, 2.670017, 45.103581], [0.137853, 5.492112, 23.716034], [0.13779, 5.492561, 31.493335], [0.137727, 5.49301, 39.270636], [2.883853, 2.746112, 23.716034], [2.88379, 2.746561, 31.493335], [2.883727, 2.74701, 39.270636], [2.746, 2.746, 0.0], [0.137821, 5.492337, 27.604684], [0.137758, 5.492786, 35.381985], [0.137695, 5.493235, 43.159286], [2.883821, 2.746337, 27.604684], [2.883758, 2.746786, 35.381985], [2.883695, 2.747235, 43.159286], [2.901982, 5.355361, 25.663085], [2.901919, 5.35581, 33.440386], [2.901856, 5.356259, 41.217687], [0.119085, 2.611209, 25.663335], [0.119022, 2.611658, 33.440636], [5.610959, 2.612107, 41.217937], [2.865724, 0.136863, 21.768983], [2.865661, 0.137312, 29.546284], [2.865598, 0.137761, 37.323585], [2.865535, 0.13821, 45.100886], [0.156557, 2.881464, 29.546034], [0.156494, 2.881913, 37.323335], [0.156431, 2.882362, 45.100636]]}, "structure_after_relaxing_A": {"symbols": ["O", "O", "O", "O", "O", "O", "O", "O", "O", "O", "O", "O", "O", "O", "O", "O", "O", "O", "O", "O", "O", "O", "O", "O", "O", "O", "O", "O", "O", "O", "O", "O", "O", "Al", "Al", "Al", "Sc", "Sc", "Sc", "Sc", "Sc", "Al", "Al", "Al", "La", "La", "La", "La", "La", "La", "La", "La", "La", "La", "La", "O", "O", "O", "O", "O", "O", "O", "O", "O", "O", "O", "O", "O", "O", "O", "O", "O", "O", "O", "O", "O", "O", "O", "O", "O", "O", "O", "O", "O", "O", "O", "O", "O", "O", "O", "O", "O", "O", "O", "Ta", "Ta", "Ta", "Nb", "Nb", "Nb", "Nb", "Nb", "Nb", "Nb", "Nb", "Nb", "Nb", "Na", "Na", "Na", "Na", "Na", "Na", "Na", "Na", "Na", "Na", "Na", "Na", "Na"], "cell": [[5.492, 0.0, 0.0], [0.0, 5.492, 0.0], [0.137664, 0.001459, 47.047937]], "positions": [[1.509335, 1.319342, 46.910724], [1.201585, 1.477984, 7.615923], [1.235263, 1.488114, 15.542478], [4.081107, 1.161886, 8.218544], [4.115848, 1.145163, 16.141421], [1.493509, 4.101074, 46.9163], [1.51116, 4.330114, 7.615426], [1.565964, 4.335576, 15.517521], [4.390683, 4.014016, 8.218047], [4.448463, 4.003332, 16.115238], [0.342608, 0.0025, 1.894077], [0.451268, 0.056596, 9.817594], [0.492953, 0.019118, 17.72456], [2.420391, 2.761096, 2.012702], [2.420067, 2.802596, 9.974869], [2.494731, 2.812421, 17.866508], [1.286102, 1.608621, 4.217095], [1.360174, 1.584114, 12.177036], [1.456214, 1.522056, 19.987057], [3.896574, 1.250014, 3.668907], [3.972652, 1.268016, 11.574416], [4.11922, 1.356013, 19.465369], [1.63755, 4.239945, 4.209755], [1.66975, 4.223984, 12.176539], [1.623591, 4.103272, 20.064766], [4.245204, 3.885874, 3.664839], [4.282227, 3.907886, 11.573919], [4.286097, 3.929866, 19.546279], [5.146135, 5.432487, 6.008717], [5.191134, 5.435404, 13.933361], [3.156618, 2.689369, 5.852708], [3.222335, 2.689404, 13.776087], [3.207588, 2.611774, 21.805484], [-0.000576, -0.03483, -0.017592], [0.050134, 5.492, 7.916985], [0.096685, 5.487322, 15.832193], [2.796134, 2.746, 7.916985], [2.849291, 2.750871, 15.829663], [0.010023, 5.497445, 3.944449], [0.075201, 5.492, 11.875478], [0.14331, 5.475665, 19.773088], [2.777827, 2.746553, 3.953237], [2.821201, 2.746, 11.875478], [2.857107, 2.722742, 19.747985], [2.760525, 5.415894, 1.965663], [2.845996, 5.371686, 9.903803], [2.898653, 5.393724, 17.864188], [5.473417, 2.681407, 1.959601], [5.517339, 2.625686, 9.88866], [0.085814, 2.637337, 17.784319], [2.742974, 0.120418, 5.924281], [2.796406, 0.120314, 13.847152], [0.072001, 2.869012, 5.942583], [0.125062, 2.866314, 13.862295], [0.186243, 2.79204, 21.542457], [1.213569, 1.628626, 23.503275], [1.298775, 1.581825, 31.219113], [1.286208, 1.607538, 39.003847], [3.989224, 1.106834, 24.076471], [4.046864, 1.16396, 31.766994], [4.030504, 1.17743, 39.549155], [4.141862, 1.32577, 0.338259], [1.684889, 4.300124, 23.374481], [1.720716, 4.329162, 31.219676], [1.734026, 4.350064, 39.004459], [4.509456, 3.831469, 23.945164], [4.468805, 3.911297, 31.767556], [4.464179, 3.913622, 39.558426], [4.147285, 4.10349, 0.343345], [0.528822, 0.069292, 25.675937], [0.51511, 0.078231, 33.436608], [0.492992, 0.10046, 41.229974], [2.504487, 2.892407, 25.668512], [2.506327, 2.824003, 33.437691], [2.49129, 2.848958, 41.220246], [1.26068, 1.632155, 27.862052], [1.295708, 1.586354, 35.655], [1.266348, 1.638951, 43.444094], [4.021078, 1.161369, 27.320322], [4.041822, 1.160888, 35.109306], [4.01889, 1.173989, 42.92475], [1.756603, 4.378593, 27.902056], [1.725695, 4.332683, 35.654665], [1.758811, 4.37551, 43.442065], [4.493333, 3.906274, 27.337467], [4.471809, 3.907217, 35.108971], [4.477861, 3.917186, 42.923298], [5.226206, 5.519534, 21.852726], [5.24823, 5.438324, 29.550955], [5.252406, 5.41534, 37.327363], [5.313733, 5.447793, 45.170772], [3.25502, 2.677027, 29.54562], [3.261189, 2.669568, 37.32628], [3.257191, 2.722835, 45.115061], [0.176735, 5.43528, 23.733393], [0.13779, 5.492561, 31.493335], [0.149033, 5.433162, 39.331561], [2.935053, 2.649862, 23.721809], [2.88379, 2.746561, 31.493335], [2.867366, 2.68864, 39.236661], [2.709687, 2.711686, -0.102288], [0.171365, 5.366222, 27.620532], [0.137758, 5.492786, 35.381985], [0.144532, 5.374443, 43.292635], [2.86005, 2.622965, 27.59745], [2.883758, 2.746786, 35.381985], [2.833569, 2.637665, 43.08815], [2.920098, 5.257321, 25.730825], [2.901919, 5.35581, 33.440386], [2.912297, 5.291557, 41.233621], [0.129343, 2.528655, 25.710822], [0.119022, 2.611658, 33.440636], [5.573346, 2.538929, 41.24169], [2.880084, 0.040321, 21.504681], [2.894122, 0.088939, 29.58923], [2.865598, 0.137761, 37.323585], [2.892696, -0.011916, 45.170545], [0.129563, 2.821055, 29.577426], [0.156494, 2.881913, 37.323335], [0.120819, 2.728221, 45.178703]]}}, "run_times": ["r²SCAN relaxation of a strained layer in the DFT code, 4 runs (20 atoms): 21 to 46 s each on 16 vCPUs (AMD EPYC).", "r²SCAN bands and permittivity of a strained layer in the DFT code, 2 runs (20 atoms): 65 to 84 s each on 16 vCPUs (AMD EPYC).", "r²SCAN, HSE06, dielectric-dependent hybrid and spin–orbit levels of a strained layer in the DFT code, 2 runs (20 atoms): 142 to 283 s each on 16 vCPUs (AMD EPYC, Intel Xeon).", "r²SCAN relaxation of the superlattice (120 atoms): 394 s on 16 vCPUs (AMD EPYC)."]}